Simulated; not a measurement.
{"formula": "SrMgCo(PO4)2", "space_group": "P-1", "property": "band gap and magnetic moments under pressure", "method": {"name": "r²SCAN+U (U = 2.3 eV on Co), from cells of slightly less and more volume with the shape and atoms relaxed, at 0 K", "program": "dft", "known_error": "In our tests of r²SCAN on nine mostly stiff crystals without moments, the gap's dE/d ln V was on average 1.0 eV from the measured one and its dE/dP 7 meV per GPa, though a soft crystal's error per GPa can be many times that, and those tests say nothing of a magnet's slopes."}, "notes": ["The remaining notes are on the crystal's structure and ground state.", "In our tests on oxides, the gap in r²SCAN with a U missed measured ones by 0.5 eV on average, and was about as often too wide as too narrow.", "r²SCAN+U can choose the wrong magnetic order, or give one to a crystal that really has none."], "caution": "Some of these results are doubtful; see the notes after them.", "structure": {"cell": {"a": 5.5, "b": 6.748, "c": 9.223, "alpha": 110.5, "beta": 101.31, "gamma": 97.89}, "sites": [["Sr", "2i", 0.241, 0.199, 0.4428], ["Mg", "2i", 0.496, 0.4036, 0.1549], ["Co", "2i", 0.1348, 0.8503, 0.0568], ["P", "2i", 0.1101, 0.574, 0.2617], ["P", "2i", 0.3449, 0.0259, 0.8017], ["O", "2i", 0.1226, 0.4108, 0.0965], ["O", "2i", 0.1205, 0.9493, 0.8628], ["O", "2i", 0.1462, 0.4807, 0.7023], ["O", "2i", 0.1549, 0.8033, 0.2635], ["O", "2i", 0.2499, -0.0001, 0.6292], ["O", "2i", 0.3379, 0.5481, 0.3763], ["O", "2i", 0.4544, 0.1159, 0.1874], ["O", "2i", 0.4877, 0.2625, 0.9181]], "relaxed_in": "r²SCAN+U (U = 2.3 eV on Co)", "starting_structure": "a calculated one from the Materials Project"}, "values": {"gap_slope_with_pressure_meV_per_GPa": null, "gap_slope_with_log_volume_eV": null, "least_direct_gap_slope_with_log_volume_eV": null, "log_moment_slope_with_log_volume": null, "hydrostatic_bulk_modulus_GPa": null}, "ground_state": {"method": "r²SCAN+U", "program": "dft", "energy_above_hull_meV_per_atom": 9, "band_gap_eV": 3.67, "magnetic_order": "antiferromagnetic"}, "notes_on_the_results": {"notes": ["Under pressure the cell's shape doesn't follow smoothly, so the numbers that follow may be far off, and don't count as results. With 2% less and more volume (steps of 0.02 in ln V), and the shape and atoms relaxed, in the same magnetic order, the pressure changes by +1.66 and −1.34 GPa, which is a bulk modulus of 75.0 GPa. Each 1% of volume changes a by 0.13%, b by 0.67% and c by 0.31%, and the angles too. The r²SCAN+U gap changes by −22 meV when squeezed and by +21 meV when stretched, so dE/d ln V is 1.07 eV and dE/dP is −14.2 meV per GPa. The least direct gap changes by −24 meV when squeezed and by +20 meV when stretched, so its dE/d ln V is 1.09 eV and its dE/dP is −14.6 meV per GPa. The integral of the spin density's size, which is 0.23 μB per atom, changes by −0.06% when squeezed and by +0.05% when stretched, so d ln m/d ln V is 0.03."]}, "run_times": {"this_property": ["r²SCAN+U relaxation in a fixed cell, 11 runs (52 atoms, 60 k-points, spin-polarised): from 1.7 min (3 steps) to 3.2 min (6 steps) on 16 vCPUs (AMD EPYC), summing to 26 min.", "r²SCAN+U single point with band energies, 3 runs (52 atoms, 60 k-points, spin-polarised): from 75 s (bands at 53 k-points) to 2.2 min (bands at 65 k-points) on 16 vCPUs (AMD EPYC), summing to 4.9 min.", "Together these used 8.2 vCPU-hours."]}}